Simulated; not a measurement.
{"formula": "Ca2Cu3Ge5", "space_group": "Ibam", "property": "optical response and colour of a metal", "method": {"name": "r²SCAN", "program": "dft", "known_error": "In our tests on 21 metals, its reflectance near 633 nm missed the measured one by 4 percentage points in the median, but by 19 to 28 in copper, TiN and AuAl₂, and in an earlier test by 38 in VN."}, "notes": ["The spectrum is that of independent particles, without local fields or spin–orbit coupling. The free electrons' damping isn't calculated, but taken as 0.1 eV. The transitions between bands are smeared by 0.1 eV, and their lifetimes, which would smooth peaks and dips, are left out.", "A reflectance is a flat surface's at normal incidence, and the colour is that of its mirror reflection in daylight. They and ε are means over polarisations. The film is free-standing and has that mean ε, and the sunlight is AM1.5G. The sphere is far smaller than the wavelength, and a value for a range is a mean over photon energy.", "r²SCAN puts the filled d bands of Cu too high, so any transitions from them begin too low, in a true metal by some tenths of an eV.", "The lowest plasmon is taken as the first energy at which ε₁ rises through zero with an ε₂ under 2, or under 5 if that zero is sharp. The strongest peak of energy loss can lie far higher. Over 8 eV ε₁ often grazes zero, so the plasmon can be many eV wide, and another zero could have counted. Its energy hasn't been tested against measurement."], "values": {"unscreened_plasma_energy_of_free_electrons_eV": 4.13, "least_unscreened_plasma_energy_over_polarisations_eV": 2.64, "polarisation_of_plasmon_and_onset": "along c", "lowest_plasmon_eV": 14.76, "interband_onset_eV": null, "reflectance_percent": {"450 nm": 54, "550 nm": 53, "633 nm": 53, "650 nm": 54}, "permittivity_at_633_nm": {"ε1": 1.0, "ε2": 19}, "interband_ε2": {"0.5 eV": 66, "0.75 eV": 39, "1 eV": 32, "1.25 eV": 19, "1.5 eV": 18, "2 eV": 19, "3 eV": 17, "5 eV": 8.0}, "colour_CIELAB": {"L*": 78, "a*": 1, "b*": -1, "C*": 1}, "sunlight_absorbed_by_an_opaque_piece_percent": 41, "daylight_through_a_10_nm_film_percent": 23, "width_of_hyperbolic_range_eV": 0.02, "absorption_of_a_small_sphere_in_water_um2_per_um3": {"400 to 700 nm": 14, "700 to 1350 nm": 4.9}, "mean_interband_ε2_from_800_to_2500_nm": 32}, "structure": {"cell": {"a": 10.417, "b": 11.665, "c": 5.89}, "sites": [["Ca", "8j", 0.2423, 0.3735, 0], ["Cu", "4a", 0, 0, 0.25], ["Cu", "8j", 0.1273, 0.6325, 0], ["Ge", "4b", 0.5, 0, 0.25], ["Ge", "8g", 0, 0.2409, 0.25], ["Ge", "8j", 0.1459, 0.1127, 0]], "relaxed_in": "r²SCAN", "starting_structure": "a calculated one from the Alexandria database"}, "ground_state": {"method": "r²SCAN", "program": "dft", "energy_above_hull_meV_per_atom": 56, "magnetic_order": "none"}, "notes_on_the_results": {"notes": ["The free electrons' plasma energy is 4.13 eV (2.6 along a, 3.7 along b and 5.5 along c). The plasmon is given for light polarised along c, where the crystal conducts best. With the transitions between bands, the lowest plasmon lies at 14.76 eV, where that polarisation's ε₁ rises through zero and ε₂, with the free electrons' part, is 0.45.", "For light polarised along c, the ε₂ of the transitions between bands is already over 1 at 0.3 eV, the lowest energy that is looked at, so no onset is given. A clear window, in which it stays under 1 just above the plasmon, is looked for only where the plasmon lies under 5 eV.", "At 633 nm, by axis, ε is 8.3 + 24i along a, −1.1 + 15i along b and −4.1 + 20i along c. Depending on the polarisation, it reflects 52% along a, 50% along b and 58% along c, a contrast of 8 points.", "The absorption of a small sphere of it in water has no strong, clear peak between 0.5 and 5 eV, but rises to 67 μm² per μm³ by 5 eV. The sphere's plasmon needs ε₁ near −3.5 and a small ε₂.", "From 0.84 eV to 2.92 eV, ε₁ is negative for one polarisation and positive for another. But to count as hyperbolic it has to be larger in size than ε₂ in both, and no such range is 0.05 eV wide. Within that stretch it comes nearest at 1.17 eV, where ε is 13 + 12i along a, −27 + 33i along b and −23 + 22i along c."]}, "run_times": {"this_property": ["r²SCAN single point with independent-particle optics (20 atoms, 192 k-points, 273 bands, k·p interpolation between the k-points): 94 s on 16 vCPUs (AMD EPYC)."]}}